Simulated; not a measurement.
{"formula": "YAu2Zn6", "space_group": "P4/mmm", "property": "Bader charges", "method": {"name": "r²SCAN, with Bader's analysis of the density", "program": "our DFT code", "known_error": "In our tests on over 100 crystals, our DFT code's and VASP's mean charges of an element differed by 0.01 e in the median, and by about 0.3 e at most, in perchlorates, where our DFT code's match a calculation with all the electrons."}, "notes": ["Sites are numbered by element in the order of the structure's list, and are given only where an element's atoms differ by 0.05 e or more.", "A Bader charge is not an oxidation state: in a salt it's usually smaller, and in an alloy it also counts how the atoms share the space.", "Our own script averages the atoms' charges, and gives any maximum of the density on a bond between two like atoms of a non-metal or metalloid to those atoms.", "Electrons between the atoms, as in an electride, count as an atom's unless the density has a maximum there.", "The values leave out spin–orbit coupling."], "values": {"mean_charges_e": {"Y": 1.86, "Au": -1.21, "Zn": 0.09}, "charges_of_unlike_sites_e": {"Zn1": -0.12, "Zn2": 0.01, "Zn3": 0.17}, "mean_basin_volumes_Å3": {"Y": 15.5, "Au": 25.4, "Zn": 14.4}}, "structure": {"cell": {"a": 3.892, "c": 10.08}, "sites": [["Y", "1a", 0, 0, 0], ["Au", "2h", 0.5, 0.5, 0.1363], ["Zn", "1b", 0, 0, 0.5], ["Zn", "1d", 0.5, 0.5, 0.5], ["Zn", "4i", 0, 0.5, 0.3135]], "relaxed_in": "r²SCAN", "starting_structure": "a calculated one from the Alexandria database"}, "ground_state": {"method": "r²SCAN", "program": "our DFT code", "energy_above_hull_meV_per_atom": 55, "magnetic_order": "none"}, "run_times": {"this_property": ["Our DFT code, r²SCAN single point with Bader charges (9 atoms, 588 k-points): 21 s on 4 vCPUs (AMD EPYC)."]}}